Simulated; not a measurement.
{"formula": "Hf4RhGa", "space_group": "I422", "property": "electric field gradients and quadrupole couplings", "method": {"name": "r²SCAN", "program": "dft", "known_error": "In our tests on 74 crystals, 83 quadrupole couplings of various elements lay typically 10% from the measured ones, and within 25% four times in five, though small ones can be far off."}, "notes": ["The gradients are for atoms at rest. Vzz is the tensor's principal value of largest size. A coupling is the size of eQVzz/h, for the isotope's tabulated quadrupole moment Q (Stone, IAEA, INDC(NDS)-0833, 2021).", "Spin–orbit coupling is left out, which can move the gradients at and beside Hf. In our tests it moved some heavy elements' by next to nothing, and Bi's in Bi₂Se₃ by over half."], "caution": "Some of these results are doubtful; see the notes after them.", "values": {"sites": {"Hf": {"Vzz_1e21_V_per_m2": 12.9, "asymmetry": 0.62, "isotope": "177Hf", "quadrupole_coupling_size_MHz": 1051, "highest_NQR_line_MHz": 216}, "Rh": {"Vzz_1e21_V_per_m2": -2.69, "asymmetry": 0.0}, "Ga": {"Vzz_1e21_V_per_m2": 5.25, "asymmetry": 0.0, "Vzz_axis": "along c (towards a neighbouring Rh)", "isotope": "69Ga", "quadrupole_coupling_size_MHz": 21.7, "highest_NQR_line_MHz": 10.9}}}, "structure": {"cell": {"a": 6.6, "c": 5.302}, "sites": [["Hf", "8j", 0.159, 0.659, 0.25], ["Rh", "2a", 0, 0, 0], ["Ga", "2b", 0, 0, 0.5]], "relaxed_in": "r²SCAN", "starting_structure": "a calculated one from the Alexandria database"}, "ground_state": {"method": "r²SCAN", "program": "dft", "energy_above_hull_meV_per_atom": 39, "magnetic_order": "none"}, "notes_on_the_results": {"notes": ["By Löwdin's projections, Ga's p orbital along the axis of Vzz holds 0.86 electrons, and the two across it 0.97 each on average. These counts move charge from anions to cations, so they compare only between sites with like neighbours, and to about 0.03 electron. In our tests an imbalance of under 0.2 electron followed the gradient poorly.", "At Hf and Rh, a coarser mesh of k-points may change the gradient by up to a quarter, or by 0.04 × 10²¹ V/m² where it is small."]}, "run_times": {"this_property": ["r²SCAN single point with electric field gradients (6 atoms, 16×16×16 k-mesh): 32 s on 16 vCPUs (AMD EPYC).", "r²SCAN single point with electric field gradients (6 atoms, 12×12×12 k-mesh): 53 s on 4 vCPUs (AMD EPYC).", "r²SCAN single point (6 atoms, 768 k-points): 40 s on 4 vCPUs (AMD EPYC).", "Together these used 15 vCPU-minutes."]}}